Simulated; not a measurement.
{"formula": "BaAlF5", "space_group": "P2_12_12_1", "property": "surface energy and band edges", "of": {"face": "(0 0 1)", "termination": "2 F, with Ba at 0.14 Å beneath it as cut"}, "method": {"name": "r²SCAN on a slab, with HSE06 for the band edges that are marked so", "program": "dft", "known_error": "In our tests on ten faces, ionisation energies were on average 0.4 eV off in HSE06 and 0.8 in r²SCAN, and up to 1.1 and 1.7 too low (MgO), and seven faces' affinities 0.3 and 0.4 eV off on average, and up to 0.9 and 1.2; the surface energy is untested."}, "notes": ["Those differ slightly, which adds to the error of any difference between the runs, and can by itself fail a check.", "The band edges are the crystal's own, and leave out the face's states in the gap.", "The cut breaks 21.9 Ba–F (2.73 to 3.01 Å) bonds per nm², for the two new faces together.", "The slab is bare and stoichiometric. A learned potential (PET-OMat) chose its cut and starting positions, from which r²SCAN relaxed it, with its middle held. A reconstruction may have been missed.", "The remaining notes are on the crystal's structure and ground state.", "The gap of a halide in r²SCAN is typically 25 to 35% too narrow, by our tests."], "caution": "Some of these results are doubtful; see the notes after them.", "values": {"surface_energy_J_per_m2": 0.41, "ionisation_energy_eV": 7.75, "electron_affinity_eV": -0.94, "ionisation_energy_hse06_eV": 8.84, "electron_affinity_hse06_eV": -1.17, "filled_surface_states_above_valence_top_eV": 0.2, "tensile_surface_stress_averaged_over_directions_N_per_m": 0.8, "outer_atoms_move_out_from_slab_middle_A": {"F": 0.0}}, "structure": {"cell": {"a": 4.873, "b": 5.625, "c": 13.695}, "sites": [["Ba", "4a", 0.2272, 0.1592, 0.3422], ["Al", "4a", 0.1787, 0.1492, 0.0841], ["F", "4a", 0.0269, 0.8444, 0.4988], ["F", "4a", 0.0495, 0.8999, 0.0197], ["F", "4a", 0.1074, 0.6492, 0.3318], ["F", "4a", 0.15, 0.0484, 0.667], ["F", "4a", 0.2008, 0.5954, 0.6483]], "relaxed_in": "r²SCAN", "starting_structure": "a measured one from the Crystallography Open Database", "slab": {"atoms": 56, "thickness_A": 27.4, "surface_cell": {"a": 4.87, "b": 5.63, "gamma": 90.0}}}, "ground_state": {"method": "r²SCAN", "program": "dft", "energy_above_hull_meV_per_atom": 0, "magnetic_order": "none"}, "notes_on_the_results": {"notes": ["The slab's lowest empty level lies 1.2 eV below the crystal's conduction band. It isn't counted as a state of the face, since it is bound by under 0.7 eV, if at all, and so probably spreads into the vacuum.", "The gap is wider than any in our tests, so the band edges may be off by more than in those."]}, "run_times": {"this_property": ["The learned potential PET-OMat, first guess at the structure, which DFT may not use (28 atoms): 10 s on 4 vCPUs (Intel Xeon).", "The learned potential PET-OMat, screening and relaxations of candidate slabs, 4 runs: from 65 s (at most 128 atoms, 1 face) to 8.1 min (at most 128 atoms, 13 faces) on 16 vCPUs, summing to 16 min.", "r²SCAN relaxation in a fixed cell, 5 runs (cell with vacuum): from 17 s (28 atoms, 12 k-points, 5 steps) to 3.0 min (140 atoms, 6 k-points, 6 steps) on 16 vCPUs, summing to 9.2 min.", "r²SCAN relaxation in a fixed cell (84 atoms, 6 k-points, cell with vacuum, 8 steps): 6 s on one H100 GPU.", "r²SCAN single point, 6 runs: from 25 s (28 atoms, 9 k-points, cell with vacuum) to 1.9 min (84 atoms, 6 k-points, cell with vacuum) on 4 vCPUs, summing to 5.6 min.", "r²SCAN single point, 6 runs (cell with vacuum): from 21 s (84 atoms, 2 k-points) to 2.1 min (140 atoms, 8 k-points) on 16 vCPUs, summing to 5.9 min.", "r²SCAN single point with band energies, 3 runs (cell with vacuum): from 1.9 min (56 atoms, 20 k-points, bands at 28 k-points) to 7.2 min (140 atoms, 8 k-points, bands at 18 k-points) on 16 vCPUs (AMD EPYC), summing to 14 min.", "r²SCAN single point with band energies (28 atoms, 18 k-points, bands at 1 k-point): 22 s on 4 vCPUs (AMD EPYC).", "HSE06 single point (28 atoms, 18 k-points): 24 s on 16 vCPUs (AMD EPYC).", "HSE06 single point, 2 runs (cell with vacuum): 3.1 min (28 atoms, 9 k-points) and 32 min (84 atoms, 3 k-points) on 16 vCPUs (AMD EPYC).", "HSE06 single point (84 atoms, 2 k-points, cell with vacuum): 13 min on 32 vCPUs (AMD EPYC).", "Together these used 29 vCPU-hours and 6 s of an H100.", "These runs were for 3 cuts of its faces together."]}}